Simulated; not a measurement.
{"formula": "CaCu4Au", "space_group": "F-43m", "property": "Bader charges", "method": {"name": "r²SCAN, with Bader's analysis of the density", "program": "our DFT code", "known_error": "In our tests on over 100 crystals, our DFT code's and VASP's mean charges of an element differed by 0.01 e in the median, and by about 0.3 e at most, in perchlorates, where our DFT code's match a calculation with all the electrons."}, "notes": ["A Bader charge is not an oxidation state: in a salt it's usually smaller, and in an alloy it also counts how the atoms share the space.", "Our own script averages the atoms' charges, and gives any maximum of the density on a bond between two like atoms of a non-metal or metalloid to those atoms.", "Electrons between the atoms, as in an electride, count as an atom's unless the density has a maximum there.", "The values leave out spin–orbit coupling."], "values": {"mean_charges_e": {"Ca": 1.36, "Cu": -0.15, "Au": -0.76}, "mean_basin_volumes_Å3": {"Ca": 11.8, "Cu": 13.6, "Au": 22.6}}, "structure": {"cell": {"a": 7.083}, "sites": [["Ca", "4a", 0, 0, 0], ["Cu", "16e", 0.6242, 0.6242, 0.6242], ["Au", "4c", 0.25, 0.25, 0.25]], "relaxed_in": "r²SCAN", "starting_structure": "a calculated one from the Alexandria database"}, "ground_state": {"method": "r²SCAN", "program": "our DFT code", "energy_above_hull_meV_per_atom": 77, "magnetic_order": "none"}, "run_times": {"this_property": ["Our DFT code, r²SCAN single point with Bader charges (6 atoms, 1,024 k-points): 9 s on 4 vCPUs (AMD EPYC)."]}}